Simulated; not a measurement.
{"formula": "HfPd5Zn4", "space_group": "P4/mmm", "property": "optical response and colour of a metal", "method": {"name": "r²SCAN", "program": "dft", "known_error": "In our tests on 21 metals, its reflectance near 633 nm missed the measured one by 4 percentage points in the median, but by 19 to 28 in copper, TiN and AuAl₂, and in an earlier test by 38 in VN."}, "notes": ["The spectrum is that of independent particles, without local fields or spin–orbit coupling. The free electrons' damping isn't calculated, but taken as 0.1 eV. The transitions between bands are smeared by 0.1 eV, and their lifetimes, which would smooth peaks and dips, are left out.", "A reflectance is a flat surface's at normal incidence, and the colour is that of its mirror reflection in daylight. They and ε are means over polarisations. The film is free-standing and has that mean ε, and the sunlight is AM1.5G. The sphere is far smaller than the wavelength, and a value for a range is a mean over photon energy.", "The lowest plasmon is taken as the first energy at which ε₁ rises through zero with an ε₂ under 2, or under 5 if that zero is sharp. The strongest peak of energy loss can lie far higher. Over 8 eV ε₁ often grazes zero, so the plasmon can be many eV wide, and another zero could have counted. Its energy hasn't been tested against measurement."], "values": {"unscreened_plasma_energy_of_free_electrons_eV": 5.61, "least_unscreened_plasma_energy_over_polarisations_eV": 4.87, "polarisation_of_plasmon_and_onset": "across c", "lowest_plasmon_eV": 12.19, "interband_onset_eV": null, "reflectance_percent": {"450 nm": 47, "550 nm": 54, "633 nm": 65, "650 nm": 67}, "permittivity_at_633_nm": {"ε1": -8.8, "ε2": 9.5}, "interband_ε2": {"0.5 eV": 71, "0.75 eV": 40, "1 eV": 39, "1.25 eV": 25, "1.5 eV": 16, "2 eV": 9.0, "3 eV": 7.9, "5 eV": 7.5}, "plasmonic_quality_−ε1/ε2_at_633_nm": 0.92, "colour_CIELAB": {"L*": 79, "a*": 5, "b*": 9, "C*": 11}, "sunlight_absorbed_by_an_opaque_piece_percent": 32, "daylight_through_a_10_nm_film_percent": 41, "width_of_hyperbolic_range_eV": 0.0, "absorption_of_a_small_sphere_in_water_um2_per_um3": {"400 to 700 nm": 27, "700 to 1350 nm": 4.1}, "mean_interband_ε2_from_800_to_2500_nm": 35}, "structure": {"cell": {"a": 3.046, "c": 15.85}, "sites": [["Hf", "1a", 0, 0, 0], ["Pd", "1d", 0.5, 0.5, 0.5], ["Pd", "2h", 0.5, 0.5, 0.1186], ["Pd", "2h", 0.5, 0.5, 0.3112], ["Zn", "2g", 0, 0, 0.2158], ["Zn", "2g", 0, 0, 0.4054]], "relaxed_in": "r²SCAN", "starting_structure": "a calculated one from the Alexandria database"}, "ground_state": {"method": "r²SCAN", "program": "dft", "energy_above_hull_meV_per_atom": 39, "magnetic_order": "none"}, "notes_on_the_results": {"notes": ["The free electrons' plasma energy is 5.61 eV (5.9 across c and 4.9 along c). The plasmon is given for light polarised across c, where the crystal conducts best. That polarisation's ε₁ first rises through zero at 3.44 eV, but with an ε₂ of 7.8 that is too damped to count as a plasmon. The lowest zero that is sharp, or has little loss, is the plasmon at 12.19 eV.", "Up to 8 eV, the mean ε₂ of the transitions between bands has a local peak of 8.3 at 4.6 eV. For light polarised across c, the ε₂ of the transitions between bands is already over 1 at 0.3 eV, the lowest energy that is looked at, so no onset is given. A clear window, in which it stays under 1 just above the plasmon, is looked for only where the plasmon lies under 5 eV.", "At 633 nm, by axis, ε is −6.6 + 10i across c and −13 + 8.3i along c. Depending on the polarisation, it reflects 60% across c and 77% along c, a contrast of 17 points.", "The absorption of a small sphere of it in water has no strong, clear peak between 0.5 and 5 eV, but rises to 59 μm² per μm³ by 5 eV. The sphere's plasmon needs ε₁ near −3.5 and a small ε₂.", "From 4.80 eV to 6.30 eV, ε₁ is negative for one polarisation and positive for another, and that is the widest of several such stretches. But to count as hyperbolic it has to be larger in size than ε₂ in both, and no such range is 0.05 eV wide. Within that stretch it comes nearest at 6.10 eV, where ε is −1.4 + 6.0i across c and 1.6 + 6.9i along c."]}, "run_times": {"this_property": ["r²SCAN single point with independent-particle optics (10 atoms, 392 k-points, 162 bands, k·p interpolation between the k-points): 2.3 min on 4 vCPUs (AMD EPYC)."]}}